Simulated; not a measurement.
{"formula": "Zr6TiBi2", "space_group": "P-62m", "property": "surface energy and work function", "of": {"face": "(1 0 -1 0)", "termination": "Zr, with Bi at 0.42 Å beneath it as cut"}, "method": {"name": "r²SCAN on a slab", "program": "dft", "known_error": "In our r²SCAN tests, work functions were 0.2 eV too low on average and up to 0.7 (37 faces of 16 crystals), and five elements' mean surface energies within 21% of measurement; compounds' are untested."}, "notes": ["The surface stress is rough: in our test on one face of a metal, it went from 0.8 to 1.9 N/m with the mesh and the thickness.", "The cut breaks 19.5 Zr–Bi (3.04 to 3.11 Å) and 13.0 Zr–Zr (3.47 Å) bonds per nm², for the two new faces together.", "The slab is bare and stoichiometric. A learned potential (PET-OMat) chose its cut and starting positions, from which r²SCAN relaxed it. A reconstruction may have been missed, and no other thickness was tried.", "The values leave out spin–orbit coupling."], "structure": {"cell": {"a": 7.842, "c": 3.926}, "sites": [["Zr", "3f", 0.3948, 0, 0], ["Zr", "3g", 0.7596, 0, 0.5], ["Ti", "1a", 0, 0, 0], ["Bi", "2d", "1/3", "2/3", 0.5]], "relaxed_in": "r²SCAN", "starting_structure": "a calculated one from the Open Quantum Materials Database", "slab": {"atoms": 18, "thickness_A": 13.6, "surface_cell": {"a": 3.93, "b": 7.84, "gamma": 90.0}}}, "values": {"surface_energy_J_per_m2": 1.26, "work_function_eV": 3.59, "tensile_surface_stress_averaged_over_directions_N_per_m": 0.8, "outer_atoms_move_out_from_slab_middle_A": {"Zr": -0.32}}, "ground_state": {"method": "r²SCAN", "program": "dft", "energy_above_hull_meV_per_atom": 0, "magnetic_order": "none"}, "run_times": {"this_property": ["The learned potential PET-OMat, first guess at the structure, which DFT may not use (9 atoms): 9 s on 4 vCPUs (AMD EPYC).", "The learned potential PET-OMat, screening and relaxations of candidate slabs, 3 runs (at most 112 atoms): from 24 s (1 face) to 2.4 min (9 faces) on 16 vCPUs (Intel Xeon), summing to 3.6 min.", "r²SCAN relaxation in a fixed cell, 4 runs (cell with vacuum): from 34 s (18 atoms, 50 k-points, 6 steps) to 69 s (27 atoms, 25 k-points, 6 steps) on 16 vCPUs, summing to 3.7 min.", "r²SCAN single point, 4 runs (cell with vacuum): from 26 s (27 atoms, 49 k-points) to 65 s (27 atoms, 56 k-points) on 16 vCPUs, summing to 2.8 min.", "r²SCAN single point, 3 runs (9 atoms): from 36 s (833 k-points) to 2.5 min (952 k-points) on 4 vCPUs (Intel Xeon), summing to 5.0 min.", "Together these used 3.1 vCPU-hours.", "These runs were for 4 cuts of its faces together."]}}